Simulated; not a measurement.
{"formula": "RuNb3S6", "space_group": "P6_322", "property": "Bader charges", "method": {"name": "r²SCAN, with Bader's analysis of the density", "program": "our DFT code", "known_error": "In our tests on over 100 crystals, our DFT code's and VASP's mean charges of an element differed by 0.01 e in the median, and by about 0.3 e at most, in perchlorates, where our DFT code's match a calculation with all the electrons."}, "notes": ["Sites are numbered by element in the order of the structure's list, and are given only where an element's atoms differ by 0.05 e or more.", "A Bader charge is not an oxidation state: in a salt it's usually smaller, and in an alloy it also counts how the atoms share the space.", "Our own script averages the atoms' charges, and gives any maximum of the density on a bond between two like atoms of a non-metal or metalloid to those atoms.", "Electrons between the atoms, as in an electride, count as an atom's unless the density has a maximum there."], "caution": "The crystal's structure or ground state is in some doubt; see the notes after the results.", "structure": {"cell": {"a": 5.789, "c": 11.918}, "sites": [["Ru", "2c", "1/3", "2/3", 0.25], ["Nb", "2a", 0, 0, 0], ["Nb", "4f", "1/3", "2/3", 0.5029], ["S", "12i", 0.002, 0.3342, 0.3688]], "relaxed_in": "r²SCAN", "starting_structure": "a calculated one from the Open Quantum Materials Database"}, "values": {"mean_charges_e": {"Ru": 0.68, "Nb": 1.56, "S": -0.89}, "charges_of_unlike_sites_e": {"Nb1": 1.52, "Nb2": 1.58}, "mean_basin_volumes_Å3": {"Ru": 13.9, "Nb": 13.1, "S": 20.0}}, "ground_state": {"method": "r²SCAN", "program": "our DFT code", "energy_above_hull_meV_per_atom": 0, "magnetic_order": "antiferromagnetic"}, "notes_on_the_results": {"notes": ["The remaining notes are on the crystal's structure and ground state.", "Only some starts reach its moments, and DFT often gives such a metal moments that the real one lacks, so this one's may not be real."]}, "run_times": {"this_property": ["Our DFT code, r²SCAN single point with Bader charges (20 atoms, 405 k-points, spin-polarised): 93 s on 16 vCPUs (AMD EPYC)."]}}